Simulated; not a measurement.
{"formula": "Ti4Mo2Si5", "space_group": "Ibam", "property": "plasma frequency and Fermi velocity", "method": {"name": "r²SCAN", "program": "The DFT code and BoltzTraP2 26.3.1", "known_error": "In our tests on 28 metals, its plasma frequencies missed the measured ones by 13% in the median and were mostly too high, most of all in the magnets Fe and FeSn, at 1.7 and 2.6 times the measured."}, "notes": ["BoltzTraP2 interpolated the bands from 766 irreducible k-points. The sums over the Fermi surface are at 300 K, without spin–orbit coupling. The plasma frequency is Drude's, unscreened. All electrons are taken to have one mean free path λ, which isn't calculated. Correlations that make electrons heavier are left out."], "values": {"plasma_frequency_eV": 2.44, "rms_fermi_velocity_1e5_m_per_s": 3.01, "resistivity_times_mean_free_path_1e-16_ohm_m2": 26.5, "lowest_plasma_frequency_eV": 1.17, "highest_plasma_frequency_eV": 3.12, "resistivity_times_mean_free_path_along_best_axis_1e-16_ohm_m2": 17.1, "resistivity_times_mean_free_path_along_worst_axis_1e-16_ohm_m2": 88.8}, "structure": {"cell": {"a": 7.726, "b": 16.459, "c": 5.018}, "sites": [["Ti", "8g", 0, 0.3105, 0.25], ["Ti", "8j", 0.1175, 0.1436, 0], ["Mo", "8j", 0.2468, 0.4354, 0], ["Si", "4a", 0, 0, 0.25], ["Si", "8j", 0.0876, 0.5628, 0], ["Si", "8j", 0.2026, 0.7864, 0]], "relaxed_in": "r²SCAN", "starting_structure": "a calculated one from the Open Quantum Materials Database"}, "ground_state": {"method": "r²SCAN", "program": "dft", "energy_above_hull_meV_per_atom": 2, "magnetic_order": "none"}, "notes_on_the_results": {"notes": ["The plasma frequency is 3.12 eV along c, 2.61 along a and 1.17 along b, with a root mean square of 2.44. On their own k-mesh, these sums have 0.37 states per eV and atom at the Fermi level.", "The resistivity times λ is 17.1 × 10⁻¹⁶ Ω m² along c, 23.0 along a and 88.8 along b, with a harmonic mean of 26.5."]}, "run_times": {"this_property": ["r²SCAN single point with band energies, 7 runs (22 atoms, 135 k-points): from 16 s (bands at 50 k-points) to 53 s (bands at 766 k-points) on 16 vCPUs (AMD EPYC), summing to 4.2 min.", "BoltzTraP2, band interpolation and Boltzmann transport, 4 runs (22 atoms): from 3 s (9 bands, 112 irreducible k-points) to 7 s (10 bands, 766 irreducible k-points) on 4 vCPUs, summing to 17 s.", "Together these used 68 vCPU-minutes."]}}